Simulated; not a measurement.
{"series": "Co(tmeda)Cl2* → CoCl2* + tmeda* (tmeda is tetramethylethylenediamine, C6H16N2) on CoSi₂(111)", "what_changes": "the layer that covers the face", "about": "These values are gathered from the members' own records, and the series may have further members that aren't given here. A pair of members is compared in the methods that have both. The methods disagree on it if two put it in opposite orders, each by more than any stated margin, and it's otherwise too close to tell if one is within that margin. Signs are counted likewise. A percentage is null where the mean size is within the margin. Agreement between methods doesn't show that they're right.", "quantities": [{"quantity": "the top above the free molecule, in eV", "methods_and_checks": ["Plane-wave PAW DFT. rev-vdW-DF2 made the structures and vibrations, from starts that learned potentials proposed, and r²SCAN+rVV10, optB88-vdW and RPBE are single points on those structures. optB88-vdW is close kin to rev-vdW-DF2, so their agreement shows little. RPBE has no dispersion, so it binds large fragments too weakly, to the slab and to each other. A star marks what is adsorbed. Energies are electronic, with no zero-point energy unless they say so. PET-MAD ran with D3 dispersion. A covered cell keeps its whole layer, and no barrier to getting through that is counted. Against 15 barriers of small molecules on Ru, Rh, Ir and NiAl, derived from measurements (three are those of functionals that match molecular beams, one of them RPBE), the mean absolute error was 0.41 eV (46% of the mean size) in rev-vdW-DF2, 0.50 (55%) in r²SCAN+rVV10, 0.35 (39%) in optB88-vdW and 0.16 (18%) in RPBE. On average rev-vdW-DF2 put the 7 from the gas 0.56 eV (77%) too low, the 5 splittings on the surface 0.29 eV (31%) too low and the 3 recombinations 0.28 eV (22%) too high. In rev-vdW-DF2, 29 differences between them of over 0.2 eV (0.87 on average) were 58% off, and 86% had the right sign. So rev-vdW-DF2 missed our pass mark (0.2 eV and 25%, with differences under 50% off and 85% right in sign). RPBE met it. Trends between faces are barely tested. No measured case had a halogen, a precursor or a large ligand, or was on Mo or a silicide. That check is of clean faces. Among spectators only two values were checked, water's binding among O on Ru and CO's barrier to burning among O on Rh (with 0.44 of a layer, against the measured 0.5), and the mean absolute error was 0.18 eV (20% of the mean size) in rev-vdW-DF2, 0.33 (37%) in r²SCAN+rVV10, 0.18 (21%) in optB88-vdW and 0.27 (30%) in RPBE. These are too few for a pass."], "members": [{"member": "none", "r²SCAN+rVV10": -1.41, "optB88-vdW": -1.74, "RPBE": 0.17}, {"member": "N(CH3)2*, 4 in the cell, or 2.7 a nm²", "note": "Its own record lists doubts.", "r²SCAN+rVV10": -0.21, "optB88-vdW": -1.2, "RPBE": 0.86}, {"member": "CH3*, 8 in the cell, or 5.4 a nm²", "note": "Its own record lists doubts.", "rev-vdW-DF2": -1.02, "r²SCAN+rVV10": -0.94, "optB88-vdW": -1.23, "RPBE": 1.23}, {"member": "Co*, 9 in the cell, or 6.1 a nm²", "note": "Its own record lists doubts.", "rev-vdW-DF2": -2.25, "r²SCAN+rVV10": -1.94, "optB88-vdW": -2.26, "RPBE": -0.63}, {"member": "I*, 9 in the cell, or 6.1 a nm²", "note": "Its own record lists doubts. ", "rev-vdW-DF2": -0.14, "r²SCAN+rVV10": -0.11, "optB88-vdW": 0.02, "RPBE": 2.57}, {"member": "Cl*, 12 in the cell, or 8.1 a nm²", "note": "On the lowest proposed path DFT couldn't converge this step's saddle, so the barrier is only an estimate, which may be too high or too low. Its own record lists doubts.", "rev-vdW-DF2": 1.3, "r²SCAN+rVV10": 1.52, "optB88-vdW": 1.14, "RPBE": 1.53}, {"member": "H*, 12 in the cell, or 8.1 a nm²", "note": "Its own record lists doubts. ", "r²SCAN+rVV10": -1.32, "optB88-vdW": -2.04, "RPBE": 0.21}, {"member": "Si*, 24 in the cell, or 16.1 a nm²", "note": "On the lowest proposed path DFT couldn't converge this step's saddle, so the barrier is only an estimate, which may be too high or too low. Its own record lists doubts.", "rev-vdW-DF2": -1.39, "r²SCAN+rVV10": -1.43, "optB88-vdW": -1.53, "RPBE": 0.24}]}]}